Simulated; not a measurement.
{"formula": "Zr2Ta4Sn3C3", "space_group": "C2/c", "property": "Mössbauer parameters", "of": {"nucleus": "119Sn"}, "method": {"name": "r²SCAN", "program": "dft", "known_error": "In our tests its isomer shifts missed 27 measured ones by 0.12 mm/s on average, and its splittings were typically a quarter off, and too large for tin(II)."}, "notes": ["The parameters are for atoms at rest. Velocities are for the γ ray of 23.87 keV. The splitting has the sign of eQVzz, for the excited level's tabulated quadrupole moment Q of −132 mb (Stone, IAEA, INDC(NDS)-0833, 2021). A site's number counts its element's sites in the structure's order.", "The isomer shift is against CaSnO₃ or SnO₂, from the density at the nucleus by a straight line that is fitted to the measured shifts of 27 sites. How well it ranks similar crystals hasn't been tested.", "Spin–orbit coupling is left out, which can move the gradients at and beside Ta and Sn. In our tests it moved some heavy elements' by next to nothing, and Bi's in Bi₂Se₃ by over half.", "The remaining notes are on the crystal's structure and ground state.", "r²SCAN puts grey tin, the reference for Sn, about 0.1 eV per atom too far below white tin, the metal (against the real difference in Mehl et al., arXiv:2010.07168). So a metal's formation energy can be about 0.1 eV too high for each Sn atom, as our fit to measured intermetallics also finds, with a wide scatter. That changes its energy above the hull only where elemental Sn is a competing phase."], "values": {"sites": {"Sn1": {"isomer_shift_mm_per_s": 1.95, "quadrupole_splitting_mm_per_s": 2.0, "Vzz_1e21_V_per_m2": -24.1, "asymmetry": 0.02, "Vzz_axis": "at 36° to its shortest bond (to Ta)"}, "Sn2": {"isomer_shift_mm_per_s": 1.92, "quadrupole_splitting_mm_per_s": 1.93, "Vzz_1e21_V_per_m2": -23.3, "asymmetry": 0.02, "Vzz_axis": "at 37° to its shortest bond (to Ta)"}}, "mean_isomer_shift_mm_per_s": 1.93}, "structure": {"cell": {"a": 9.82, "b": 5.669, "c": 14.454, "beta": 103.3}, "sites": [["Zr", "8f", 0.0494, 0.0808, 0.907], ["Ta", "8f", 0.1108, 0.4108, 0.0803], ["Ta", "8f", 0.2255, 0.4203, 0.4196], ["Sn", "4e", 0, 0.5569, 0.25], ["Sn", "8f", 0.1803, 0.0951, 0.2514], ["C", "4c", 0.25, 0.25, 0], ["C", "8f", 0.0853, 0.2556, 0.5]], "relaxed_in": "r²SCAN", "starting_structure": "a calculated one from the Open Quantum Materials Database"}, "ground_state": {"method": "r²SCAN", "program": "dft", "energy_above_hull_meV_per_atom": 83, "magnetic_order": "none"}, "notes_on_the_results": {"notes": ["By Löwdin's projections, Sn1's valence shell holds 1.39 s and 2.85 p electrons, of which the p orbital along the axis of Vzz holds 1.17 electrons, and the two across it 0.84 each on average; Sn2's valence shell holds 1.38 s and 2.86 p electrons, of which the p orbital along the axis of Vzz holds 1.17 electrons, and the two across it 0.85 each on average. These counts move charge from anions to cations, so they compare only between sites with like neighbours, and to about 0.03 electron. In our tests such counts followed large changes of a gradient, but not always those of about 10%. In a few test crystals an s electron was worth about +3.6 mm/s of shift, and a p electron −0.4."]}, "run_times": {"this_property": ["r²SCAN single point with electric field gradients, 2 runs (24 atoms): 23 s (484 k-points) and 32 s (243 k-points) on 16 vCPUs.", "r²SCAN single point (24 atoms, 243 k-points): 47 s on 16 vCPUs (Intel Xeon).", "Together these used 27 vCPU-minutes."]}}